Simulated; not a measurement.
{"formula": "Hg2Co3O8", "space_group": "P-1", "property": "magnetic ordering temperature, exchange couplings and magnons", "method": {"name": "r²SCAN+U (U = 2.3 eV on Co) fit to collinear orders' energies, with a classical Monte Carlo", "program": "The DFT code and UppASD 6.0.2", "known_error": "On oxides and fluorides with a U it was mostly too low, and came within a quarter of the measured ordering temperature for 7 of 9 in our first test but only 1 of 11 in a second, where it gave 0.1 to 2 times the measured one, and it was far too high for a ferromagnetic iodide."}, "notes": ["These values belong to the calculated collinear order, which may well not be the real one, and another order would have others.", "The couplings are from the energies of collinear orders, with the relaxed crystal held. 27 runs were made, in cells of up to 26 atoms. The k-meshes have 72 to 150 points.", "The model leaves out anisotropy, which can hold a collinear order against a small gain.", "The Curie–Weiss temperature is much rougher than an ordering temperature, and can have the wrong sign where couplings compete.", "A coupling's neighbours are the number of such pairs that an atom of its first site has, on average.", "With the same couplings, quantum spins S would have mean-field and Curie–Weiss temperatures (S + 1)/S times as large as these classical ones.", "With a U the couplings and magnons may still be too strong. Classical spins order too low, which can hide that in the temperature.", "An element's sites are numbered as they come in the structure.", "The values leave out spin–orbit coupling.", "The remaining notes are on the crystal's structure and ground state.", "In our tests on oxides, the gap in r²SCAN with a U missed measured ones by 0.5 eV on average, and was about as often too wide as too narrow.", "r²SCAN+U can choose the wrong magnetic order, or give one to a crystal that really has none.", "With a U, an order of the d orbitals can distort a crystal far more than it really does."], "caution": "Some of these results are doubtful; see the notes after them.", "values": {"curie_temperature_K": null, "mean_field_temperature_K": null, "curie_weiss_temperature_K": -5.0, "model_keeps_the_order": false, "magnon_bandwidth_meV": null, "mean_spins_with_what_they_induce_μB": {"Co1": 1.0, "Co2": 1.0}, "chief_couplings": [{"pair": "Co2–Co2", "distance_Å": 2.8, "neighbours": 1, "spins": "opposed", "J_meV": -3.34}, {"pair": "Co2–Co2", "distance_Å": 2.92, "neighbours": 1, "spins": "opposed", "J_meV": -0.82}, {"pair": "Co2–Co2", "distance_Å": 4.9, "neighbours": 2, "spins": "parallel", "J_meV": -0.37}, {"pair": "Co2–Co2", "distance_Å": 5.56, "neighbours": 1, "spins": "opposed", "J_meV": -5.75}, {"pair": "Co2–Co2", "distance_Å": 5.65, "neighbours": 1, "spins": "opposed", "J_meV": -1.82}, {"pair": "Co1–Co2", "distance_Å": 2.82, "neighbours": 2, "spins": "half opposed", "J_meV": 4.68}, {"pair": "Co1–Co2", "distance_Å": 2.88, "neighbours": 2, "spins": "half opposed", "J_meV": -2.48}, {"pair": "Co1–Co2", "distance_Å": 4.88, "neighbours": 2, "spins": "half opposed", "J_meV": -0.31}, {"pair": "Co1–Co2", "distance_Å": 4.94, "neighbours": 2, "spins": "half opposed", "J_meV": 0.56}, {"pair": "Co1–Co1", "distance_Å": 4.9, "neighbours": 2, "spins": "parallel", "J_meV": 5.58}]}, "structure": {"cell": {"a": 4.898, "b": 5.714, "c": 6.139, "alpha": 63.61, "beta": 73, "gamma": 89.7}, "sites": [["Hg", "2i", 0.1762, 0.7139, 0.5558], ["Co", "1a", 0, 0, 0], ["Co", "2i", 0.4923, 0.2556, 0.9993], ["O", "2i", 0.1136, 0.687, 0.1923], ["O", "2i", 0.1158, 0.1315, 0.1916], ["O", "2i", 0.4046, 0.0865, 0.811], ["O", "2i", 0.4626, 0.589, 0.798]], "relaxed_in": "r²SCAN+U (U = 2.3 eV on Co)", "starting_structure": "a guess, made by putting other elements into a structure that a learned potential had relaxed, and scaling its cell"}, "ground_state": {"method": "r²SCAN+U", "program": "dft", "energy_above_hull_meV_per_atom": 102, "magnetic_order": "ferrimagnetic", "kind_of_order_is_decided_in_this_method": false}, "notes_on_the_results": {"notes": ["They are fitted to E = −Σ J e·e over pairs of unit vectors, so a positive J favours parallel spins. There are 16 couplings, out to 5.7 Å, which take in those of longer bonds. Of the couplings, 6 are too small to tell from none, and taken as none. The fit has no separate term for one bond within that reach, at 5.72 Å, so its coupling is either missing or taken in by others. The fit misses the energies by 0.11 meV per spin, where those energies span 13 meV per spin.", "All of one atom's couplings add up to: Co1 +11.2, Co2 +11.0 meV. In such a sum each counts as positive where it favours this order. In the model, parallel spins lie 6.2 meV per spin above this order, with the structure held.", "Cooled in UppASD, the model ends in a spiral or canted state, 0.73 meV per spin below this order. That gain is 11.7% of the cooled state's energy. In that state the Co1–Co2 pairs at 2.82 Å that are opposed in this order have a mean cosine of +0.48, and the Co1–Co2 pairs at 2.88 Å that are parallel in this order have a mean cosine of −0.13.", "In a classical Monte Carlo (UppASD) the cooled state orders at 13 K, against 49 K in mean field. Since that state isn't the collinear order that was calculated, neither of its temperatures is given as a value. In one direction its order has next to no stiffness, since its layers or chains are hardly coupled or since couplings cancel, and a lone layer or chain of such spins never quite orders. So the Monte Carlo's figure is only an estimate: the temperature at which the order spreads across the finite sample that was simulated, or across one of its layers. Whether and where the real crystal orders would depend on its anisotropy and on quantum fluctuations, which are left out. In a ferrimagnet the Curie–Weiss temperature describes only the susceptibility far above the transition, and says little about the transition itself.", "The remaining notes are on the crystal's structure and ground state.", "The crystal's relaxation began in space group C2/m with 13 atoms in the primitive cell, and didn't keep that symmetry.", "The magnetic order is undecided, since the lowest states are too close to rank with confidence.", "The gap depends on the order: in r²SCAN+U and on the same k-points, another state, with opposed spins and no net moment, has a gap that is 0.06 eV narrower."]}, "run_times": {"this_property": ["r²SCAN+U single point, 27 runs (spin-polarised): from 20 s (13 atoms, 150 k-points) to 1.8 min (26 atoms, 75 k-points) on 16 vCPUs, summing to 24 min.", "UppASD, classical Heisenberg Monte Carlo temperature scan with the model's ground state (3 spins and 15 couplings per cell, supercells of some thousands of spins): 2.2 min on 16 vCPUs (AMD EPYC).", "Together these used 6.9 vCPU-hours."]}}